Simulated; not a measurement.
{"formula": "CrFe2Pt8", "space_group": "C2/m", "property": "orbital make-up of the electronic states", "method": {"name": "r²SCAN, with Löwdin's projections of the states", "program": "our DFT code", "known_error": "In our tests on 61 crystals, our DFT code and VASP agreed within 0.05 eV on a centre and 1 point on a share nine times in ten, but another choice of orbitals often changes a share by 10 to 60% of itself, and typically moves a centre by 0.1 eV, or by 0.3 for an early metal's d and 0.7 for a metal's p."}, "notes": ["Our DFT code projects the states on free atoms' orbitals, made orthogonal by Löwdin's method, and our own script averages over energy, so counts and shares are approximate.", "A shell's centre is the mean energy of the middle 80% of its filled states, over all its element's atoms, and its marks are the means around their 10% and 90% points. Its count includes its share of the bonds, so a formally empty shell has one too.", "Energies are from the Fermi level, and states are counted down to −12 eV, or −17 for Cr 3d. A shell may have gaps between its marks, so its centre is a mean and needn't be a level. Weight in a distant band can pull a mark far out, and the centre too.", "Densities of states are of both spins, and are converged to about 5%, except beside narrow peaks and in dips. Those at the Fermi level are averaged over about 0.1 eV, so beside a steep edge they take in its tail.", "The rest of the states lies in shells that aren't named, such as most elements' outer s, or in no orbital, as between the atoms. Most metals' empty p shells aren't projected on, so their neighbours' counts and shares take in part of that weight.", "These states are calculated without spin–orbit coupling, which would split Pt 5d.", "The remaining notes are on the crystal's structure and ground state.", "r²SCAN puts the magnetic metals Cr, Fe and Co too low in energy beside many of their compounds, so one that has been made can seem unstable, most of all where that element is among its competing phases.", "r²SCAN can give a metal moments that are too large, or that the real one lacks, and can choose the wrong order."], "structure": {"cell": {"a": 13.923, "b": 3.92, "c": 6.194, "beta": 106.55}, "sites": [["Cr", "2a", 0, 0, 0], ["Fe", "4i", 0.2752, 0, 0.3524], ["Pt", "4i", 0.0982, 0, 0.4571], ["Pt", "4i", 0.1809, 0, 0.9176], ["Pt", "4i", 0.3572, 0, 0.7993], ["Pt", "4i", 0.4537, 0, 0.2696]], "relaxed_in": "r²SCAN", "starting_structure": "a calculated one from the Alexandria database"}, "values": {"filled_shells": {"Cr 3d": {"electrons_per_atom": 4.8, "centre_eV": -2.18, "lower_mark_eV": -5.2, "upper_mark_eV": -0.5}, "Fe 3d": {"electrons_per_atom": 6.4, "centre_eV": -3.92, "lower_mark_eV": -6.0, "upper_mark_eV": -1.2}, "Pt 5d": {"electrons_per_atom": 9.0, "centre_eV": -3.61, "lower_mark_eV": -6.1, "upper_mark_eV": -1.0}}, "states_at_the_fermi_level_per_eV_per_atom": 0.7, "mean_states_per_eV_per_atom_in_ranges_from_the_fermi_level": {"−1.5 to 0 eV": 0.98, "−0.3 to 0 eV": 0.78, "0 to 0.3 eV": 0.76, "0 to 1.5 eV": 0.82}, "shares_at_the_fermi_level_percent": {"Pt 5d": 61, "Fe 3d": 15, "Cr 3d": 10, "the rest": 13}, "states_at_the_fermi_level_per_eV_per_atom_of_its_element": {"Cr 3d": 0.8, "Fe 3d": 0.58, "Pt 5d": 0.59}}, "ground_state": {"method": "r²SCAN", "program": "our DFT code", "energy_above_hull_meV_per_atom": 47, "magnetic_order": "ferrimagnetic"}, "notes_on_the_results": {"notes": ["Within 1.5 eV of the Fermi level the density of states, per eV and atom and averaged over about 0.1 eV, is highest (1.24) at the lower end of that range. Within 1.5 eV of the Fermi level it is lowest (0.50) at the upper end of that range."]}, "run_times": {"this_property": ["Our DFT code, r²SCAN single point with density of states (11 atoms, 600 k-points, 3,564-point k-mesh for the density of states, spin-polarised): 2.4 min on 16 vCPUs (AMD EPYC)."]}}